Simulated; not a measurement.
{"formula": "LuBi3O6", "space_group": "R-3", "property": "effective masses", "method": {"name": "r²SCAN without spin–orbit coupling or phonons, as the bare bands' conductivity masses, averaged over each edge's carriers at 300 K", "program": "The DFT code and BoltzTraP2 26.3.1", "known_error": "Without spin–orbit coupling, masses in compounds of Tl, Pb, Bi, Po or At can be far off, and in our tests on two lead chalcogenides were about four times the measured ones or more."}, "notes": ["A carrier's mass is the harmonic mean over directions.", "The distance to the next band is the least at one k-point, among the states within 0.1 eV of the edge.", "Spin–orbit coupling on its heavy atoms can change the masses markedly.", "r²SCAN puts lutetium's filled 4f level too high, so it may form the valence top here or mix into it, where a real crystal's doesn't.", "Coordinates of k are in the reciprocal axes of the conventional cell.", "The remaining notes are on the crystal's structure and ground state.", "With spin–orbit coupling a gap in r²SCAN is usually too narrow, so it needn't be nearer the real one than the gap without."], "structure": {"cell": {"a": 10.336, "c": 10.951}, "sites": [["Lu", "3a", 0, 0, 0], ["Lu", "3b", 0, 0, 0.5], ["Bi", "18f", 0.0494, 0.257, 0.2058], ["O", "18f", 0.021, 0.1737, 0.869], ["O", "18f", 0.0526, 0.202, 0.3921]], "relaxed_in": "r²SCAN", "starting_structure": "a calculated one from the Materials Project"}, "values": {"electron_mass_mₑ": 1.2, "electron_masses_by_direction_mₑ": {"in the ab plane": 0.93, "along c": 2.4}, "electron_density_of_states_mass_mₑ": 1.3, "effective_density_of_conduction_states_at_300_K_per_cm3": 3.9e+19, "conduction_bottom_at": "zone-boundary point k = (0, 1, 0.5)", "distance_to_the_next_conduction_band_eV": 0.36, "hole_mass_mₑ": 2.1, "hole_masses_by_direction_mₑ": {"in the ab plane": 1.6, "along c": 4.5}, "hole_density_of_states_mass_mₑ": 4.0, "effective_density_of_valence_states_at_300_K_per_cm3": 2e+20, "valence_top_at": "zone-boundary point k = (0.5, 0.5, 0)", "distance_to_the_next_valence_band_eV": 0.0}, "ground_state": {"method": "r²SCAN", "program": "dft", "energy_above_hull_meV_per_atom": 67, "magnetic_order": "none"}, "notes_on_the_results": {"notes": ["The remaining notes are on the crystal's structure and ground state.", "Without spin–orbit coupling, a wide gap in r²SCAN of an oxide of Bi is typically within about 10% of the measured edge of absorption."]}, "run_times": {"this_property": ["r²SCAN single point with band energies, 5 runs (20 atoms, 54 k-points): from 6 s (bands at 32 k-points) to 35 s (bands at 226 k-points) on 16 vCPUs (AMD EPYC), summing to 2.0 min.", "BoltzTraP2, band interpolation and Boltzmann transport (20 atoms, 6 bands, 485 irreducible k-points): 5 s on 4 vCPUs (Intel Xeon).", "Together these used 32 vCPU-minutes."]}}